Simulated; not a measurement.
{"formula": "Li3SbS3", "space_group": "Pna2_1", "property": "surface energy and band edges", "of": {"face": "(0 1 1)", "terminations": ["half a plane of Li, with Li at 0.44 Å and S at 0.73 Å beneath it as cut", "half a plane of Li, with Li at 0.45 Å and S at 0.53 Å beneath it as cut"]}, "method": {"name": "r²SCAN on a slab", "program": "dft"}, "notes": ["The cut leaves half of one plane on each side, and a face that ends in a whole plane can have very different values.", "The cut breaks 14.3 Li–S (2.43 to 2.78 Å) bonds per nm², for the two new faces together.", "The slab's two sides differ, so its energy and stress are their means, and any pair of numbers is in the order of the terminations.", "The slab is bare and stoichiometric. A learned potential (PET-OMat) chose its cut.", "The values leave out spin–orbit coupling.", "The remaining notes are on the crystal's structure and ground state.", "The gap in r²SCAN is typically 20 to 30% too narrow, by our tests."], "caution": "Some of these results are doubtful; see the notes after them.", "values": {"mean_surface_energy_J_per_m2": null, "ionisation_energy_eV": null, "electron_affinity_eV": null}, "structure": {"cell": {"a": 8.005, "b": 6.796, "c": 10.128}, "sites": [["Li", "4a", 0.06, 0.0436, 0], ["Li", "4a", 0.0888, 0.3458, 0.4585], ["Li", "4a", 0.2431, 0.3747, 0.1588], ["Sb", "4a", 0.2368, 0.3948, 0.7751], ["S", "4a", 0.0368, 0.1384, 0.2663], ["S", "4a", 0.1607, 0.696, 0.4583], ["S", "4a", 0.178, 0.7041, 0.0818]], "relaxed_in": "r²SCAN", "starting_structure": "a calculated one from the Materials Project", "slab": {"atoms": 84, "thickness_A": 16.9, "surface_cell": {"a": 8.0, "b": 12.2, "gamma": 90.0}}}, "ground_state": {"method": "r²SCAN", "program": "dft", "energy_above_hull_meV_per_atom": 0, "magnetic_order": "none"}, "notes_on_the_results": {"notes": ["As cut, the slab has an electric field inside, from a polar cut or from charge that passes between its sides, and it wasn't relaxed. Another termination of this face needn't have one. Such a field tilts a slab's levels, and makes its energy depend on its thickness. So its figures are unreliable, and none is given as a value.", "The remaining notes are on the crystal's structure and ground state.", "Learned potentials relaxed some other structures of this formula and put them higher, and DFT didn't calculate them, so one may still be lower."], "on_the_method": {"known_error": "None applies, since it gives no value."}}, "run_times": {"this_property": ["The learned potential PET-OMat, first guess at the structure, which DFT may not use (28 atoms): 9 s on 4 vCPUs (AMD EPYC).", "The learned potential PET-OMat, screening and relaxations of candidate slabs, 5 runs (at most 128 atoms): from 2.2 min (1 face) to 10 min (13 faces) on 16 vCPUs, summing to 23 min.", "r²SCAN relaxation in a fixed cell, 2 runs (6 k-points, cell with vacuum): 29 s (56 atoms, 5 steps) and 34 s (84 atoms, 4 steps) on 16 vCPUs (AMD EPYC).", "r²SCAN single point, 25 runs: from 13 s (56 atoms, 4 k-points, cell with vacuum) to 8.0 min (168 atoms, 32 k-points, cell with vacuum) on 16 vCPUs (AMD EPYC), summing to 41 min.", "r²SCAN single point, 5 runs (28 atoms): from 14 s (18 k-points) to 29 s (30 k-points) on 4 vCPUs (AMD EPYC), summing to 97 s.", "r²SCAN single point with band energies (84 atoms, 6 k-points, bands at 14 k-points, cell with vacuum): 57 s on 16 vCPUs (AMD EPYC).", "r²SCAN single point with band energies, 2 runs (28 atoms, bands at 1 k-point): 17 s (18 k-points) and 18 s (24 k-points) on 4 vCPUs (AMD EPYC).", "HSE06 single point with band energies (28 atoms, 24 k-points, bands at 4 k-points): 31 s on 32 vCPUs (AMD EPYC).", "HSE06 single point (56 atoms, 4 k-points, cell with vacuum): 60 s on 16 vCPUs (AMD EPYC).", "Together these used 18 vCPU-hours.", "These runs were for 9 cuts of its faces together."]}}